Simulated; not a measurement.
{"reaction": "CoCp(CO)2 → Co(CO)2 + Cp", "what": "Loss of Cp from dicarbonyl(cyclopentadienyl)cobalt as a radical, in the gas", "ligands": {"Cp": "cyclopentadienyl", "CO": "carbonyl"}, "about": "Each species is calculated as one uncharged molecule in vacuum, in its lowest form found, whatever its form in a real solid, liquid or vapour. Molecules are chosen to fill series, and some have never been made.", "series": ["Loss of Cp from MCp(CO)2 as a radical, in the gas", "Loss of X from Co(CO)2X as a radical, in the gas"], "method": {"program": "The DFT code, in Gaussian basis sets, with all electrons and scalar relativity (X2C).", "structures": "Shapes, conformers and spins were searched with the learned potential OrbMol-v2. The lowest few of each spin were then relaxed in PBE0-D3(BJ), which also gave the harmonic vibrations. That used x2c-TZVPPall on C and H, and the energies' basis on other atoms.", "energies": "Single points on those structures, each with a search for lower electronic states, in x2c-TZVPPall (quadruple zeta from K on) with added diffuse functions, and with no counterpoise correction. Open shells are unrestricted, and so is a singlet where that lowers it. Each species has the spin that is lowest in ωB97M-V, which is the main method. ωB97M(2) is a double hybrid. Its second-order term can fail badly for a partly filled d shell, above all in the first row.", "CCSD(T)": "On restricted Hartree–Fock orbitals, in x2c-TZVPPall, plus MP2's change on going to x2c-QZVPPall with added diffuse functions. Hf to Hg instead have cc-pwCVTZ-PP and cc-pwCVQZ-PP, with core potentials. The valence is correlated, with any shells just under it, and the rest is frozen. It isn't extrapolated to a complete basis.", "thermal_terms": "An ideal gas at 1 bar, of rigid rotors with PBE0-D3(BJ)'s unscaled harmonic vibrations. The entropy of modes under about 100 cm⁻¹ is damped by Grimme's formula. Only one conformer counts, so entropies and free energies of floppy molecules are rough. All the methods share these terms, and the spin–orbit shift.", "charges_and_bond_orders": "Intrinsic charges and spin populations come from the DFT code's own form of intrinsic atomic orbitals, and bond orders are Wiberg–Mayer indices in similar orbitals.", "spin_orbit_coupling": "Only degenerate radicals' first-order lowering is counted, from their PBE0 orbitals, or for a free atom from the DFT code's built-in PBE atom."}, "check_against_measurements": "This reaction counts as unchecked, as the check had too few cases like it. On 30 measured transition metals' bond enthalpies (nearly all to F, Cl or methyl, and none of them to Zr or Hf), ωB97M-V is off by a mean of 18 kJ/mol (4.8%), and passes the marks that were set beforehand.", "check_of_the_search": "Of 139 random reactions that were searched again, with 2.5 times the effort and other random starts, 0 of 263 species and 2 of 32 saddles came out over 4 kJ/mol lower. The largest fall in a barrier was 41 kJ/mol (13%). The reaction enthalpies moved by a mean of 0.1 kJ/mol (0.04%). That leaves out 1 whose repeat hadn't ended.", "doubts": ["Some of these results are doubtful; see the notes after them."], "products_less_reactants": {"enthalpy_at_298_K_kJ_per_mol": {"ωB97M-V": 325.6, "PBE0-D3(BJ)": 330.3, "r²SCAN-D4": 367.7, "ωB97M(2)": 474.9, "CCSD(T)": 395.8}, "agreement": "The 5 values agree on its sign. They span 149 kJ/mol, or 46% of ωB97M-V's.", "its_parts_kJ_per_mol": {"ωB97M-V electronic energy": 347.7, "spin–orbit shift": -5.8, "PBE0-D3(BJ) zero-point energy": -23.5, "heating to 298 K": 7.2}, "PBE0-D3(BJ)_entropy_at_298_K_J_per_mol_K": 192, "ωB97M-V_Gibbs_energy_at_1_bar_kJ_per_mol": {"298 K": 268, "500 K": 230, "700 K": 191}, "D3(BJ)_dispersion's_part_of_PBE0's_value_kJ_per_mol": 13.9}, "the_broken_bond_in_PBE0-D3(BJ)": {"ligand": "Cp", "binds": "by 5 of its 5 possible donor atoms", "distances_Å": {"Co–C": [2.056, 2.057, 2.091, 2.091, 2.095]}, "sum_of_those_bonds'_orders": 1.05, "ligand's_intrinsic_charge_e": -0.39, "ligand's_Bader_charge_e": -0.23, "electronic_energy_to_part_the_unrelaxed_fragments_kJ_per_mol": 444, "their_relaxation_afterwards_kJ_per_mol": {"the rest": -80, "the ligand": -10}}, "ceilings_on_the_rate": {"method": "A rough ceiling, as no path was searched: the equilibrium constant, times the rate at which the two products would rejoin if every collision of hard spheres 5 Å across did so, and at most kT/h. A barrier to rejoining, a change of spin or the need to line up makes the real rate lower, perhaps by powers of ten. It's the forward rate alone, in the high-pressure limit, so a small molecule at a reactor's pressure can be far slower, and a surface far faster. The rates aren't checked against measurements, and an error of 10 kJ/mol changes one 8-fold at 300 °C. The methods share their entropies, whose error can be tenfold too, and isn't in the spread.", "200 °C": {"log10_of_the_rate_per_s": {"PBE0-D3(BJ)": -16.7, "r²SCAN-D4": -20.8, "ωB97M(2)": -32.6, "CCSD(T)": -23.9}, "spread_across_methods_in_powers_of_ten": 16.5, "in_ωB97M-V": {"set_by": "the products' parting", "ΔH_kJ_per_mol": 327, "log10_of_the_prefactor_of_exp(−ΔH/RT)_per_s": 20.0}}, "300 °C": {"log10_of_the_rate_per_s": {"PBE0-D3(BJ)": -10.3, "r²SCAN-D4": -13.8, "ωB97M(2)": -23.5, "CCSD(T)": -16.3}, "spread_across_methods_in_powers_of_ten": 13.6, "in_ωB97M-V": {"set_by": "the products' parting", "ΔH_kJ_per_mol": 328, "log10_of_the_prefactor_of_exp(−ΔH/RT)_per_s": 20.0}}, "400 °C": {"log10_of_the_rate_per_s": {"PBE0-D3(BJ)": -5.9, "r²SCAN-D4": -8.8, "ωB97M(2)": -17.1, "CCSD(T)": -11.0}, "spread_across_methods_in_powers_of_ten": 11.6, "in_ωB97M-V": {"set_by": "the products' parting", "ΔH_kJ_per_mol": 328, "log10_of_the_prefactor_of_exp(−ΔH/RT)_per_s": 19.9}}}, "species": [{"species": "CoCp(CO)2", "name": "dicarbonyl(cyclopentadienyl)cobalt", "formula": "C7H5CoO2", "spin": "singlet", "spins_tried": ["singlet", "triplet"], "starts_relaxed": {"by the learned potential": 50, "by DFT, until clearly higher": 2}, "in_PBE0-D3(BJ)": {"bonds_to_the_centre": [{"ligand": "Cp", "count": 1, "binds": "by 5 of its 5 possible donor atoms", "distances_Å": {"Co–C": [2.056, 2.057, 2.091, 2.091, 2.095]}, "sum_of_those_bonds'_orders": 1.05, "ligand's_intrinsic_charge_e": -0.39}, {"ligand": "CO", "count": 2, "distances_Å": {"Co–C": 1.723}, "bond_order": 0.96, "relaxed_force_constant_N_per_m": 355, "ligand's_intrinsic_charge_e": -0.13}], "angles_degrees": {"C–Co–C": [92], "C–Co–Cp": [134]}, "centre's_charge_e": {"intrinsic": 0.65, "Bader": 0.6}, "dipole_moment_D": 2.56, "highest_filled_level_eV": -6.1, "orbital_gap_eV": 5.17, "zero_point_energy_kJ_per_mol": 269.0, "entropy_at_298_K_J_per_mol_K": 398, "strongest_harmonic_infrared_bands_[cm⁻¹,km/mol]": [[593, 52], [654, 51], [834, 55], [2087, 944], [2136, 938]], "atoms_Å": "Co 0.000 0.000 0.000; C -1.150 1.119 -1.347; C -1.417 1.490 -0.008; C -1.942 0.355 0.690; C -1.950 -0.727 -0.202; C -1.431 -0.263 -1.454; H -0.755 1.755 -2.122; H -1.272 2.471 0.416; H -2.244 0.336 1.725; H -2.260 -1.736 0.017; H -1.298 -0.868 -2.337; C 1.100 -1.248 -0.450; O 1.823 -2.078 -0.754; C 1.120 0.678 1.120; O 1.857 1.135 1.864"}}, {"species": "Co(CO)2", "name": "dicarbonylcobalt", "formula": "C2CoO2", "spin": "doublet", "⟨S²⟩_in_ωB97M-V": 0.777, "starts_relaxed": {"by the learned potential": 16, "by DFT, until clearly higher": 5}, "in_PBE0-D3(BJ)": {"bonds_to_the_centre": [{"ligand": "CO", "count": 2, "distances_Å": {"Co–C": 1.78}, "bond_order": 0.84, "relaxed_force_constant_N_per_m": 259, "ligand's_intrinsic_charge_e": -0.08}], "angles_degrees": {"C–Co–C": [180]}, "centre's_charge_e": {"intrinsic": 0.16, "Bader": 0.4}, "centre's_intrinsic_spin_population": 1.19, "dipole_moment_D": 0.01, "highest_filled_level_eV": -5.73, "orbital_gap_eV": 3.26, "zero_point_energy_kJ_per_mol": 40.2, "entropy_at_298_K_J_per_mol_K": 304, "strongest_harmonic_infrared_bands_[cm⁻¹,km/mol]": [[386, 36], [499, 248], [2084, 2636]], "atoms_Å": "Co 0.000 0.000 0.000; C -0.997 -1.426 -0.377; O -1.634 -2.336 -0.617; C 0.994 1.426 0.385; O 1.628 2.336 0.633"}}, {"species": "Cp", "name": "cyclopentadienyl radical", "formula": "C5H5", "smiles": "[CH]1C=CC=C1", "spin": "doublet", "⟨S²⟩_in_ωB97M-V": 0.767}], "notes_on_the_results": {"doubts": ["ωB97M-V's reaction energy is 70 kJ/mol below CCSD(T)'s 418 (both electronic), so the main value is unsure.", "The reaction energy by ωB97M(2) lies 107 kJ/mol outside the range of ωB97M-V, PBE0-D3(BJ) and r²SCAN-D4. Either side may be wrong, as where one determinant describes a species badly.", "CCSD(T) is unsure for CoCp(CO)2, whose T1 diagnostic is 0.043."]}, "run_times": ["search over shapes, conformers and spins, with the learned potential OrbMol-v2, 3 runs (5 to 15 atoms): 16 to 89 s each on 4 vCPUs (AMD EPYC).", "PBE0-D3(BJ) relaxations and vibrations, in the DFT code (15 atoms): 288 s on 8 vCPUs (AMD EPYC).", "single points in four functionals, with PBE0's charges and bond orders, in the DFT code (15 atoms): 300 s on 8 vCPUs (AMD EPYC).", "PBE0-D3(BJ) relaxations and vibrations, in the DFT code, 2 runs (5 to 10 atoms): 28 to 791 s each on 4 vCPUs (AMD EPYC).", "single points in four functionals, with PBE0's charges and bond orders, in the DFT code, 2 runs (5 to 10 atoms): 54 to 171 s each on 4 vCPUs (AMD EPYC).", "CCSD(T) in a triple-zeta basis, and MP2 in a quadruple-zeta one, in the DFT code (15 atoms): 479 s on 16 vCPUs (AMD EPYC).", "CCSD(T) in a triple-zeta basis, and MP2 in a quadruple-zeta one, in the DFT code, 2 runs (5 to 10 atoms): 66 to 229 s each on 8 vCPUs (AMD EPYC).", "PBE0-D3(BJ) single points of the two unrelaxed fragments, in the DFT code (5 atoms): 12 s on 4 vCPUs (AMD EPYC)."]}